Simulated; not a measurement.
{"formula": "La3Mg3Pd2In", "space_group": "P-62m", "property": "optical response and colour of a metal", "method": {"name": "r²SCAN", "program": "dft", "known_error": "In our tests on 21 metals, its reflectance near 633 nm missed the measured one by 4 percentage points in the median, but by 19 to 28 in copper, TiN and AuAl₂, and in an earlier test by 38 in VN."}, "notes": ["The spectrum is that of independent particles, without local fields or spin–orbit coupling. The free electrons' damping isn't calculated, but taken as 0.1 eV. The transitions between bands are smeared by 0.1 eV, and their lifetimes, which would smooth peaks and dips, are left out.", "A reflectance is a flat surface's at normal incidence, and the colour is that of its mirror reflection in daylight. They and ε are means over polarisations. The film is free-standing and has that mean ε, and the sunlight is AM1.5G. The sphere is far smaller than the wavelength, and a value for a range is a mean over photon energy. The dip is the lowest clear local minimum from 390 to 750 nm, and its place is only rough.", "r²SCAN misplaces the f levels of La, so the transitions from or to them are unreliable.", "The lowest plasmon is taken as the first energy at which ε₁ rises through zero with an ε₂ under 2, or under 5 if that zero is sharp. The strongest peak of energy loss can lie far higher. Over 8 eV ε₁ often grazes zero, so the plasmon can be many eV wide, and another zero could have counted. Its energy hasn't been tested against measurement."], "structure": {"cell": {"a": 7.645, "c": 4.485}, "sites": [["La", "3f", 0.4308, 0, 0], ["Mg", "3g", 0.7545, 0, 0.5], ["Pd", "2d", "1/3", "2/3", 0.5], ["In", "1a", 0, 0, 0]], "relaxed_in": "r²SCAN", "starting_structure": "a calculated one from the Open Quantum Materials Database"}, "values": {"unscreened_plasma_energy_of_free_electrons_eV": 3.15, "least_unscreened_plasma_energy_over_polarisations_eV": 2.28, "polarisation_of_plasmon_and_onset": "along c", "lowest_plasmon_eV": 11.52, "interband_onset_eV": null, "reflectance_percent": {"450 nm": 49, "550 nm": 60, "633 nm": 60, "650 nm": 60}, "permittivity_at_633_nm": {"ε1": -6.6, "ε2": 21}, "dip_in_reflectance": {"wavelength_nm": 400, "reflectance_percent": 46}, "interband_ε2": {"0.5 eV": 75, "0.75 eV": 51, "1 eV": 43, "1.25 eV": 34, "1.5 eV": 26, "2 eV": 20, "3 eV": 9.9, "5 eV": 6.5}, "plasmonic_quality_−ε1/ε2_at_633_nm": 0.32, "colour_CIELAB": {"L*": 82, "a*": -2, "b*": 9, "C*": 9}, "sunlight_absorbed_by_an_opaque_piece_percent": 38, "daylight_through_a_10_nm_film_percent": 28, "width_of_hyperbolic_range_eV": 0.0, "absorption_of_a_small_sphere_in_water_um2_per_um3": {"400 to 700 nm": 21, "700 to 1350 nm": 5.0}, "mean_interband_ε2_from_800_to_2500_nm": 44}, "ground_state": {"method": "r²SCAN", "program": "dft", "energy_above_hull_meV_per_atom": 53, "magnetic_order": "none"}, "notes_on_the_results": {"notes": ["The free electrons' plasma energy is 3.15 eV (2.3 across c and 4.4 along c). The plasmon is given for light polarised along c, where the crystal conducts best. That polarisation's ε₁ first rises through zero at 2.94 eV, but with an ε₂ of 8.6 that is too damped to count as a plasmon. The lowest zero that is sharp, or has little loss, is the plasmon at 11.52 eV.", "Up to 8 eV, the mean ε₂ of the transitions between bands has a local peak of 75 at 0.5 eV. For light polarised along c, the ε₂ of the transitions between bands is already over 1 at 0.3 eV, the lowest energy that is looked at, so no onset is given. A clear window, in which it stays under 1 just above the plasmon, is looked for only where the plasmon lies under 5 eV.", "At 633 nm, by axis, ε is −8.4 + 24i across c and −2.9 + 15i along c. Depending on the polarisation, it reflects 64% across c and 53% along c, a contrast of 11 points.", "The absorption of a small sphere of it in water has no strong, clear peak between 0.5 and 5 eV, but rises to 82 μm² per μm³ by 5 eV. The sphere's plasmon needs ε₁ near −3.5 and a small ε₂.", "From 0.3 eV, the lowest energy that is looked at, to 1.07 eV, ε₁ is negative for one polarisation and positive for another, and that is the widest of several such stretches. But to count as hyperbolic it has to be larger in size than ε₂ in both, and no such range is 0.05 eV wide. Within that stretch it comes nearest at 0.36 eV, where ε is 39 + 77i across c and −74 + 93i along c."]}, "run_times": {"this_property": ["r²SCAN single point with independent-particle optics (9 atoms, 360 k-points, 167 bands, k·p interpolation between the k-points): 98 s on 4 vCPUs (AMD EPYC)."]}}